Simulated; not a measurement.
{"material": "amorphous B₅₅C₂₄H₁₄N₇ at 2.151 g/cm³", "family": "covalent amorphous films", "design": {"base": "B", "second": "H", "second_percent": 14, "third": "N", "third_percent": 7, "fourth": "C", "fourth_percent": 24, "packing": 81}, "nominal_atomic_percent": {"B": 55.0, "C": 24.0, "H": 14.0, "N": 7.0}, "method": "Learned potentials (NEPs) cooled 6 melts of about 112 atoms (starting temperature 2900 to 3300 K) at 6.4 to 110 K/ps, at the design's density. Of several coolings of each, the amorphous one of lowest energy was annealed by the learned potential PET-MAD. The amorphous ones were 6 from NEP89. r²SCAN+rVV10 then relaxed each glass's atoms at 0 K. Springs hindered gas molecules from forming while it was hot, and where there is Si they also hinder any O from bonding to C or H. The density is an input. So fast a quench leaves far more dangling bonds than a real film has, and the composition may really crystallise or unmix. VASP then calculated the cells in r²SCAN+rVV10 at one k-point, without spin. A cell counts as relaxed if no force is over 0.15 eV/Å. A learned potential proposes how the ions follow a strain or a field, and directions in which it slides are pinned. That can leave one cell's modulus a fifth too high. The moduli are Voigt's averages, an upper bound. Neighbours are counted within 0.4 Å of the sum of their covalent radii but not across four-membered rings, and their means are over the atoms other than hydrogen. The mean bond length averages each kind of bond's median, and leaves out bonds to hydrogen. The formation energy is from the elements' crystals and molecules, whose runs had their own cutoff and k-meshes, with no correction. The electrons' responses are plain r²SCAN's. The spectrum is of independent electrons on a finer mesh, with the empty bands raised by HSE06's shift. The index is at 633 nm, from ε∞ in a finite field, with that spectrum's dispersion. A defect's absorption can pull a cell's index below √ε∞.", "check_against_measurements": {"summary": "Against measurements on deposited films, at their measured densities, this method's mean error, and its root-mean-square error in a change, were: Young's modulus 15% high and 31% (9 cases, and 4 with no value); index 31% high and 76% (10 cases, and 7 with no value); dielectric constant κ 4% low and 23% (13 cases, and 1 with no value). Over amorphous materials of all sorts, they were 1% high and 2% for 50 bond lengths, and 1% high and 13% for 53 coordination numbers. The index did no better than predicting no change. No formation energy or thermal conductivity was compared.", "properties": {"Young's modulus": {"bar": "missed, with an error in a change of 31%, against a bar of 22% and 143% for predicting no change", "least_change_taken_as_resolved": "37%"}, "dielectric constant κ": {"bar": "missed, with an error in a change of 23%, against a bar of 15% and 40% for predicting no change", "least_change_taken_as_resolved": "27%"}, "mean bond length": {"bar": "missed, with an error in a change of 2.7% among films, against a bar of 2% and 22% for predicting no change", "least_change_taken_as_resolved": "4%"}, "mean coordination number": {"bar": "missed, with an error in a change of 13% (15% among films), against a bar of 10% and 69% for predicting no change", "least_change_taken_as_resolved": "17%"}}, "failed": {"refractive index": "an error in a change of 76%, against a bar of 3.5% and 18% for predicting no change"}}, "density_g_per_cm3": {"mean": 2.151, "standard_error": 0.0, "cells": 6}, "youngs_modulus_gpa": {"mean": 237.117, "standard_error": 3.113, "cells": 5}, "mean_coordination": {"mean": 4.395, "standard_error": 0.05, "cells": 6}, "mean_bond_length_angstrom": {"mean": 1.67, "standard_error": 0.005, "cells": 6}, "formation_energy_ev_per_atom": {"mean": 0.092, "standard_error": 0.006, "cells": 6}, "pressure_gpa": {"mean": -1.082, "standard_error": 0.68, "cells": 6}, "reuss_lower_bound_on_youngs_modulus_gpa": 226.356, "neighbours": {"B": {"B": {"number": 2.813, "median_distance_angstrom": 1.805}, "C": {"number": 1.398, "median_distance_angstrom": 1.596}, "H": {"number": 0.089, "median_distance_angstrom": 1.287}, "N": {"number": 0.393, "median_distance_angstrom": 1.49}}, "C": {"B": {"number": 3.205, "median_distance_angstrom": 1.596}, "C": {"number": 0.422, "median_distance_angstrom": 1.523}, "H": {"number": 0.379, "median_distance_angstrom": 1.097}}, "H": {"B": {"number": 0.351, "median_distance_angstrom": 1.287}, "C": {"number": 0.649, "median_distance_angstrom": 1.097}, "N": {"number": 0.106, "median_distance_angstrom": 1.02}}, "N": {"B": {"number": 3.085, "median_distance_angstrom": 1.49}, "C": {"number": 0.043, "median_distance_angstrom": 1.375}, "H": {"number": 0.213, "median_distance_angstrom": 1.02}}}, "notes_on_the_results": {"remarks": ["Cell 1 gave no response to a field. Its ε∞ was very uneven or far too large, as a level in the gap can make it, and is left out.", "Cell 2 gave no response to a field. Its ε∞ was very uneven or far too large, as a level in the gap can make it, and is left out.", "Cell 3 gave no response to a field. Its ε∞ was very uneven or far too large, as a level in the gap can make it, and is left out.", "Cell 4 gave no elastic constants. The learned potential, which proposes the ions' moves, kept sliding into other minima.", "HSE06's highest filled and lowest empty levels at Γ, which may be a defect's, lie 1.04, 0.35, 0.63, 1.28 eV apart in the cells. It puts the six levels on each side of the gap 0.57 eV further apart, on average, than r²SCAN does."]}, "run_times": ["melt and quenches on learned NEPs in LAMMPS, and an anneal on PET-MAD-S 1.6, 6 runs (108 to 113 atoms): 3,643 to 7,001 s each on 4 vCPUs (AMD EPYC, Intel Xeon).", "r²SCAN+rVV10 relaxation in VASP, 6 runs (108 to 113 atoms): 521 to 847 s each on 16 vCPUs (AMD EPYC, Intel Xeon).", "r²SCAN response to a field in VASP, 4 runs (111 to 113 atoms): 795 to 1,483 s each on 16 vCPUs (AMD EPYC).", "r²SCAN+rVV10 force constants in VASP, 4 runs (111 to 113 atoms): 368 to 1,148 s each on 16 vCPUs (AMD EPYC, Intel Xeon).", "r²SCAN+rVV10 elastic constants in VASP, 5 runs (108 to 113 atoms): 544 to 1,010 s each on 16 vCPUs (AMD EPYC, Intel Xeon).", "HSE06 levels in VASP, 4 runs (111 to 113 atoms): 43 to 89 s each on 16 vCPUs (AMD EPYC, Intel Xeon).", "r²SCAN optical spectrum in VASP, 4 runs (111 to 113 atoms): 245 to 339 s each on 16 vCPUs (AMD EPYC).", "r²SCAN+rVV10 elastic constants in VASP, with no result: 497 s on 16 vCPUs (AMD EPYC)."]}